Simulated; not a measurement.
{"formula": "RbUO3", "space_group": "Pm-3m", "property": "refractive index and optical absorption", "method": {"name": "r²SCAN+U by independent particles, moved to HSE06's gap, without excitons, local fields, phonons or spin–orbit coupling", "program": "dft", "known_error": "We have no test on magnets, and in our tests on 54 other crystals with direct gaps over 1.2 eV, it missed the refractive index measured below the gap by 3% on average."}, "notes": ["Spin–orbit coupling, which is left out, splits a partly filled f shell, and may change the gap and this spectrum markedly.", "The onsets share the error of HSE06's gap. We have no test on such magnets, and in our tests on four magnetic dioxides of actinides HSE06 missed the measured gap by 0.3 eV on average.", "The remaining notes are on the crystal's structure and ground state.", "The ground state's moments on uranium are the spins alone, without the orbital moments that spin–orbit coupling brings. The real moments on uranium, and their order, may be quite different, or they may vanish.", "In our tests on UO₂, CeO₂ and CeF₃, the gap in r²SCAN+U was about 1 to 3 eV too narrow (against the measured gaps in Chen and Kaltsoyannis, J. Phys. Chem. C 126, 11426, 2022; Lukens et al., Chemical Science, 2023; and Itoh et al., Journal of Luminescence, 2009).", "With spin–orbit coupling a gap in r²SCAN+U is usually too narrow, so it needn't be nearer the real one than the gap without.", "r²SCAN+U can choose the wrong magnetic order, or give one to a crystal that really has none."], "structure": {"cell": {"a": 4.336}, "sites": [["Rb", "1a", 0, 0, 0], ["U", "1b", 0.5, 0.5, 0.5], ["O", "3c", 0, 0.5, 0.5]], "relaxed_in": "r²SCAN+U (U = 1 eV on uranium)", "starting_structure": "a measured one from the Crystallography Open Database"}, "values": {"refractive_index_at_long_wavelengths": 2.03, "electronic_permittivity": 4.13, "refractive_index_at_589_nm": 2.08, "abbe_number": 28, "onset_of_direct_absorption_at_1_per_μm_eV": 4.86, "onset_above_band_gap_eV": 1.13, "onset_of_direct_absorption_at_10_per_μm_eV": 4.96, "direct_absorption_at_589_nm_per_μm": 0, "efficiency_of_an_ideal_solar_cell_0.5_μm_thick_by_direct_absorption_percent": 0.0}, "ground_state": {"method": "r²SCAN+U", "program": "dft", "energy_above_hull_meV_per_atom": 0, "magnetic_order": "antiferromagnetic"}, "notes_on_the_results": {"notes": ["Every transition is moved up by 1.31 eV, which makes the least direct gap 3.76 eV, as in HSE06. That is also its band gap, to within 0.02 eV.", "The transition across r²SCAN+U's least direct gap is forbidden or nearly so: its Kane energy 2|p|²/m is under 0.01 eV. The first transition at that point whose mean Kane energy is 1 eV or more lies 1.12 eV higher.", "Direct absorption that is under 1 per μm, but can still matter in a thick piece, begins at the least direct gap of 3.76 eV.", "Up to 11 eV, the mean ε₂, smoothed, has peaks of 4.5 at 5.8 eV, 8.1 at 7.0 eV and 4.2 at 8.4 eV.", "In a magnet one shift for all transitions is crude, and those within an ion's own shell, which colour many such crystals, are missing. With uranium, spin–orbit coupling could lower the edge by as much as 1.2 eV. If p, d or f levels of uranium form a band edge, spin–orbit coupling mixes them, which can brighten a weak or forbidden transition, though not one that parity forbids. r²SCAN+U misplaces the f levels of uranium, so the transitions from or to them are unreliable."]}, "run_times": {"this_property": ["HSE06 single point, 2 runs (10 atoms, 4×4×4 k-mesh, spin-polarised): 27 to 30 s each on 16 vCPUs (AMD EPYC).", "PBEsol+U single point, 2 runs (10 atoms, 16 k-points, spin-polarised): 4 to 5 s each on 4 vCPUs (AMD EPYC).", "PBEsol+U search for the lowest filling of the orbitals (10 atoms, 16 k-points, spin-polarised, light settings): 4 s on 4 vCPUs (AMD EPYC).", "r²SCAN+U single point with independent-particle optics, 2 runs (10 atoms, 6×6×6 k-mesh, spin-polarised): 19 s (1 k-point for the optics, 40 empty bands) and 1.8 min (58 empty bands) on 4 vCPUs (AMD EPYC).", "Together these used 25 vCPU-minutes."]}}